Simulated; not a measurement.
{"film": "Mo3Si", "face": "Mo₃Si(110)", "precursor": "Mo(N(CH3)2)4", "co_reactants": ["SiCl4", "H2"], "about": "A calculated cycle of thermal atomic layer deposition (ALD), in growth on one face of the film itself, so it says nothing of nucleation on another material. Its values are calculated, and use a measurement only where they say so. The precursor and the process may never have been tried, and volatility wasn't calculated. * marks an adsorbed species, (g) a gas and (s) a solid. Formulas show which atoms are joined, and no multiple bonds.", "caveat": "In rev-vdW-DF2's tests of this slab with Cl, CO and an adatom, a finer k-mesh than the energies' moved an energy of adsorption by up to 0.008 eV (0.5%), a wider cell (where the site was the same) by 0.005 eV (0.3%), and more held layers by 0.05 eV (3.1%), where the percentages are of those energies' mean size.", "series": ["Thermal ALD on Mo₃Si(110) with SiCl4 and then H2, in which the metal's precursor changes", "Thermal ALD on Mo₃Si(110) from Mo(N(CH3)2)4, in which the co-reactant changes", "Thermal ALD from Mo(N(CH3)2)4 and SiCl4 and then H2, in which the film or its face changes"], "conditions": "Mo(N(CH3)2)4 at 10 Pa for 2 s, then SiCl4 at 100 Pa for 10 s, then H2 at 100 Pa for 10 s, each followed by 5 s in vacuum.", "method": {"slab": "The slab was cut from the crystal at rev-vdW-DF2's lattice (a = 4.891 Å), and is 6.7 Å thick, with its lowest 44% of atoms held and Si outermost. In rev-vdW-DF2 it had the lowest surface energy of 15 endings of 5 low-index faces that aren't polar, each in its smallest cell, at chemical potentials midway between those of the film's equilibria with its two neighbouring solids.", "dft": "Plane-wave PAW DFT in our DFT code. Each adsorbed fragment and each step was calculated alone on a slab about 11 to 14 Å wide. Learned potentials proposed poses and paths, and rev-vdW-DF2 gave the structures and the adsorbates' harmonic vibrations. r²SCAN+rVV10, optB88-vdW and RPBE are single points on those. optB88-vdW is close kin to rev-vdW-DF2, so their agreement shows little. RPBE has no dispersion, and can leave a molecule unbound on those structures, which acts as a false barrier to its landing, so its kinetics means little for bulky precursors.", "network": "The steps were listed by rule: the loss of each ligand, the scissions of small fragments, chosen transfers of H and of ligands, and the ways to volatile products. A step outside that list may be faster. A metal complex or silane that any of our cycles doses is taken only in the pose in which it lands, even where a step makes it on the face. Some have a form that is lower by 0.2 to about 2 eV, so such a step can be far too slow. A larger ligand breaks down only by the one or two routes that a rough search with the learned potential PET-MAD found easiest, and takes H in one order. That choice matters: for one Ru precursor, adding other cycles' carbon fragments cut the growth 7 to 600 times, and the precursor's own deposition thousands of times.", "rates": "Harmonic transition-state theory, on the adsorbates' own modes less a saddle's lowest, with those under 50 cm⁻¹ raised to that, and ideal gases with their full entropy. There's no tunnelling, and equivalent paths count once. Diffusion and a molecule's landing in its adsorbed state are assumed to have no barrier. An atom joins or leaves a solid, with no barrier, as a bare adatom. On a flat face a lone one usually lies well above the solid, so the last ligand may leave more easily at a real step or island. A metal atom can also do so with one of the face's O, as at a kink, and in a further run with one halogen. Either can give etching, which may or may not be real. Where DFT's layers of a compound film's own elements, or of Al or Zn, gather into islands, atoms also pass straight between those and the solids, which can speed etching as well as growth, though a step's values are a lone adatom's. Other atoms first have to leave theirs.", "simulation": "Our own mean-field rate equations, with 15 sites a nm² and nothing fitted to measurements, ran from the clean face for up to 100 cycles. Residues can go on building up for thousands, so even a growth that isn't marked as still changing may later fall, or stop. By-products never return, one with a metal, Si or B but no C or H leaves no faster than its vapour pressure in that functional allows (where it isn't also a reactant, and the calculated solids and 100 Pa of O2 can make it up; RPBE's is often many powers of ten above the others', and can give false etching), and the face keeps its structure. In a cycle, residues stay on top and block the face, and a solid that their chemical potentials favour is only noted. The precursor was also run by itself, on the steps that all its cycles on this face share, and once more with its metal's carbides, nitrides, oxides and phosphides free to grow and one atomic layer of the film within reach. Any carbon of its own can also become graphite, with no barrier, in a third such run, and in no other. In those three its own O, and its N except on a nitride, are crowded as its other fragments are. No other solid has a surface of its own, so the model can miss the growth of an oxide that ends a real window. The cycles ended sooner only where they repeated exactly, or were very slow to integrate. Any others are marked as still changing if their deposit varied by over 5% plus 0.005 atoms a nm² in the last 30, unless they swing. A swing's mean can depend on the time steps. The metal and each calculated compound of the film's two elements can grow, with no barrier to nucleation or to mixing, though a bare metal atom reaches a compound only through its pure solid, and one atomic layer of the earlier film can react in each cycle, or in the whole of a reactant's run by itself. Many windows rest on that depth. Si or B that nothing takes up stays adsorbed, so its dose limits itself by assumption. Bare foreign adatoms that are under 1e-20 a site name no solid, unless the face also holds islands of them, or bare carbon chains.", "crowding": "A fragment's binding weakens as in DFT's layers of it, or of one with the same two or more atoms other than H, and steeply beyond the densest, which a small cell can make too sharp for a large ligand. Any other, and NH3, is raised by the layer's spreading pressure times its van der Waals footprint, and if it's volatile by at most its binding. Any attraction in DFT's layers is left out, unless single atoms gather into islands. A gas with a calculated vapour pressure counts as volatile above 1e-4 Pa, a sharp switch that can itself start or stop the growth. Only this cycle's own layers lend their curves, so another cycle on this face may crowd the same fragment differently. A molecule that may lie on top of the layer takes almost no room, so one that evaporates slowly can pile up past a layer. A metal complex's saddle is raised as its reactants are, and any other by the mean of its two sides. There are no hydrogen bonds between unlike species, so NH3 and H2O are hindered too much. In 5678 of our rev-vdW-DF2 calculations of a fragment or a saddle in a layer of another, made after this rule was chosen, the mean rise was 0.52 eV, and 0.80 eV by this rule, whose mean error was 0.50 eV (77% of the rises' mean size). 40% of those layers were of O, CO, Cl or F, and 75% on pure metals. A full layer can jam, since a step's products need their whole size in it, which can give a false lack of growth. Growth can be very sensitive to those sizes: making one residue 7% smaller cut one cycle's a hundredfold, and giving fragments that differ only in H their own sizes, in place of one, moved some onsets by over 200 K, in several functionals alike. The model also assumes that H crowds only H, that bare metal atoms crowd only each other, that a co-reactant's own O, N, halogen, Si, B, Al or Zn species crowd only each other (but for O beside a halide or oxide precursor), and that all the rest crowd each other. In DFT's layers those groups do crowd each other. The assumption stands in for a real layer's defects and for reactions on top of it, so the groups' amounts can add up to more than a real face holds. One further run has a single group. Where a layer was calculated in two cells, and its lone fragment binds more strongly in the wider one than in the narrower, that gain is left out, as is any smaller repulsion."}, "checks_against_measurements": ["This model missed our pass mark against published processes (70% of each outcome right, and temperatures within 50 K, better than guessing their median and 75% in order). So did an earlier version, whose cases guided its changes. It ran at its own doses, on flat faces, and is fitted to no case, but wasn't built blind to any. Growth counted, self-limited or not, at any temperature that the paper tried, unless one foreign solid stayed favoured. The figures are rev-vdW-DF2's. Its new cases are too few for a pass. Of 6 processes that grew the metal, it grew it in 3, but all of those are just old cases with one more dose. In 6 that grew an oxide or a nitride, it grew no metal, but nothing else either. For 7 precursors, its temperatures of decomposition were a mean 219 K from the published ones (42% of the absolute temperature; +162 K with its sign), or 120 K (23%; +40 K) if their carbon can become graphite, against 85 K for guessing their median. Many of the published ones are only upper bounds, and one is disputed. On the old cases, which are no test of the changes, it grew the metal in 19 of the 24 that did (RPBE in 4, and rev-vdW-DF2 in 2 if every adsorbate crowds every other), and wrongly in 3 of the 11 that didn't. It was off by 78 K (16%; +58 K) in 18 lowest reported temperatures of growth, against 47 K for guessing, and by 267 K (50%; +255 K) in 8 of decomposition, or 126 K (24%; +37 K) with graphite, against 86 K. Temperatures outside 50 to 650 °C count as those ends, and without graphite 9 of the 15 precursors didn't decompose below 650 °C. Most of the processes that grew the metal burn the ligands of Ru, Rh or Ir, and none confirms the model's growth from a chloride, or of a silicide or an aluminide.", "Against the tabulated enthalpies of 26 whole reactions of 12 precursors (halides, carbonyls and RuO₄), for each molecule of precursor, the mean absolute error was 1.57 eV (47% of the mean size) in rev-vdW-DF2, 1.59 (47%) in r²SCAN+rVV10, 1.94 (57%) in optB88-vdW and 1.76 (52%) in RPBE. Every one was too far uphill in every method, so the methods' spread doesn't show this error. VASP repeated three of them in all but RPBE, and was a further 0.05 to 0.36 eV uphill (2% to 13% of the error). In rev-vdW-DF2, 93 differences between them of over 0.3 eV (5.1 on average) were 15% off, and 95% had the right sign. So rev-vdW-DF2 missed our pass mark (0.5 eV and 15%). For 3 that burn two precursors' ligands, the mean absolute error was 5.53 eV (8.9% of the mean size) in rev-vdW-DF2, 4.46 (7.1%) in r²SCAN+rVV10, 5.67 (9.1%) in optB88-vdW and 4.88 (7.8%) in RPBE. So rev-vdW-DF2 missed our pass mark (the same).", "Against 15 barriers of small molecules on Ru, Rh, Ir and NiAl, derived from measurements (three are those of functionals that match molecular beams, one of them RPBE), the mean absolute error was 0.41 eV (46% of the mean size) in rev-vdW-DF2, 0.50 (55%) in r²SCAN+rVV10, 0.35 (39%) in optB88-vdW and 0.16 (18%) in RPBE. On average rev-vdW-DF2 put the 7 from the gas 0.56 eV (77%) too low, the 5 splittings on the surface 0.29 eV (31%) too low and the 3 recombinations 0.28 eV (22%) too high. In rev-vdW-DF2, 29 differences between them of over 0.2 eV (0.87 on average) were 58% off, and 86% had the right sign. So rev-vdW-DF2 missed our pass mark (0.2 eV and 25%, with differences under 50% off and 85% right in sign). RPBE met it. Trends between faces are barely tested. No measured case had a halogen, a precursor or a large ligand, or was on Mo or a silicide.", "Against 9 binding energies of H, O and small molecules on Ru, Rh and Ir, derived from measurements, the mean absolute error was 0.33 eV (29% of the mean size) in rev-vdW-DF2, 0.49 (43%) in r²SCAN+rVV10, 0.33 (29%) in optB88-vdW and 0.29 (25%) in RPBE. In rev-vdW-DF2, all of them were too strong. RPBE's error is mostly that of NH₃ and two alkanes, which it binds too weakly or not at all. In rev-vdW-DF2, 7 differences between them of over 0.2 eV (0.61 on average) were 25% off, and 100% had the right sign. So rev-vdW-DF2 missed our pass mark (0.2 eV and 25%, with differences under 50% off and 85% right in sign). Trends between faces are barely tested. No measured case had a halogen, a precursor or a large ligand, or was on Mo or a compound."], "this_network": {"fragments": 76, "steps": {"with a saddle": 114, "with no saddle on their lowest proposed path": 2, "with an estimated top": 2, "dropped, since a fragment of theirs falls apart by itself": 1}, "layers": 18}, "how_steps_are_given": "Each functional's list is the reaction energy and the barrier (electronic, in eV), and log10 of the rate constant per second at 200, 300 and 400 °C. All are for the bare face, and count from reactants that lie apart, so crowding changes them. A rate is the constant times each reactant's coverage, and a landing's is for one site at its dose's pressure. The bonds and the prefactor are rev-vdW-DF2's, and the prefactor goes with the electronic barrier at 300 °C. The lists of fastest steps rank only scissions, chosen transfers and desorption, and not additions or most other reverse steps, which may be faster.", "cycle": {"simulation": "rev-vdW-DF2's at 300 °C", "outcome": "growth, off the film's composition, with solid Si3N4 favoured; the deposit rises steeply with a longer dose of Mo(N(CH3)2)4, to several layers; the precursor by itself deposits more if its residues can form Mo2C", "its last cycle's balance for each Mo atom, to two figures, without traces but with side reactions, which an endless supply of gas can make huge": "Mo(N(CH3)2)4(g) + 0.12 SiCl4(g) → 0.12 Mo3Si(s) + 0.64 Mo(s) + 3.4 CH3NCH2(g) + 0.33 C2H4(g) + 0.64 HCN(g) + 2.4 H2(g) + 0.48 HCl(g)", "route": "One closed route along that cycle's net flows, for one unit of Mo. Others run beside it, so its net reaction needn't be the balance. On balance this route takes up no SiCl4 and H2.", "net": {"reaction": "Mo(N(CH3)2)4(g) → Mo(s) + 4 CH3NCH2(g) + 2 H2(g)", "electronic energy, and free energy at 200, 300 and 400 °C with each gas at 1 bar, in eV": {"rev-vdW-DF2": [3.22, -0.96, -1.69, -2.42], "r²SCAN+rVV10": [3.72, -0.46, -1.19, -1.92], "optB88-vdW": [3.36, -0.82, -1.55, -2.29], "RPBE": [2.34, -1.84, -2.57, -3.31]}, "agreement": "The functionals agree on the sign at 300 °C, where they differ by up to 1.38 eV, or 79% of its mean size.", "by_other_methods": {"about": "Enthalpy at 298 K, partly from measurement. The gases and the solid's free atoms are in each method, in Gaussians, with rev-vdW-DF2's vibrations. The atoms condense by their elements' measured enthalpies of sublimation (CRC Handbook, 2000), and a compound forms from its elements in rev-vdW-DF2. It has no spin–orbit coupling, whose lowering of a heavy atom would put deposition further downhill. No rate or simulation uses it. Against the tabulated enthalpies of 12 reductions of gaseous halides and oxides by H₂, the mean absolute error was 0.46 eV (20% of the mean size) in ωB97M-V, 0.55 (23%) in ωB97M(2) and 0.35 (15%) in CCSD(T). So ωB97M-V missed our pass mark (0.5 eV and 15%). On the 26 reactions by which the slabs' methods were checked, the mean absolute error was 0.72 eV (21% of the mean size) in ωB97M-V, 0.85 (25%) in ωB97M(2) and 0.32 (9.4%) in CCSD(T). On the 3 that burn ligands, the mean absolute error was 1.68 eV (2.7% of the mean size) in ωB97M-V, 1.68 (2.7%) in ωB97M(2) and 0.32 (2.1%) in CCSD(T) (on the 1 that gave a value). No scored case had Rh or Ir.", "enthalpy_at_25_°C_eV": {"CCSD(T)": 1.97, "ωB97M-V": 1.88, "ωB97M(2)": 2.33}}}, "doses": [{"dose": "Mo(N(CH3)2)4", "sum": "Mo(N(CH3)2)4(g) → Mo(s) + 4 CH3NCH2(g) + 2 H2(g)", "steps": [{"step": "Mo(N(CH3)2)4(g) → Mo(N(CH3)2)4*", "rev-vdW-DF2": [-1.25, 0.0, 3.7, 3.6, 3.6], "r²SCAN+rVV10": [-1.39, 0.0, 3.7, 3.6, 3.6], "optB88-vdW": [-1.39, 0.0, 3.7, 3.6, 3.6], "RPBE": [-0.08, 0.0, -1.2, -1.0, -0.9]}, {"step": "Mo(N(CH3)2)4* → Mo(CH3NCH2)(N(CH3)2)3* + H*", "rev-vdW-DF2": [-1.82, 0.0, 13.0, 13.1, 13.1], "r²SCAN+rVV10": [-1.84, 0.0, 13.0, 13.1, 12.3], "optB88-vdW": [-1.57, 0.0, 12.7, 11.8, 11.3], "RPBE": [0.13, 1.44, -6.3, -3.8, -2.0], "bonds_at_the_saddle": "C–H 1.47 Å", "log10_prefactor": 13.1}, {"step": "Mo(CH3NCH2)(N(CH3)2)3* → Mo(N(CH3)2)3* + CH3NCH2*", "rev-vdW-DF2": [-1.02, 0.27, 9.9, 10.5, 10.9], "r²SCAN+rVV10": [-0.93, 0.32, 9.4, 10.1, 10.5], "optB88-vdW": [-1.07, 0.23, 10.4, 10.9, 11.2], "RPBE": [-1.14, 0.06, 12.1, 12.3, 12.4], "bonds_at_the_saddle": "Mo–C 3.26 Å", "log10_prefactor": 12.9}, {"step": "Mo(N(CH3)2)3* → Mo(N(CH3)2)2* + N(CH3)2*", "rev-vdW-DF2": [-0.46, 0.42, 8.9, 9.7, 10.2], "r²SCAN+rVV10": [-0.5, 0.33, 9.8, 10.5, 10.9], "optB88-vdW": [-0.3, 0.5, 8.0, 9.0, 9.6], "RPBE": [-0.39, 0.3, 10.1, 10.7, 11.1], "bonds_at_the_saddle": "Mo–N 3.03 Å", "log10_prefactor": 13.3}, {"step": "Mo(N(CH3)2)2* → Mo(N(CH3)2)* + N(CH3)2*", "rev-vdW-DF2": [0.33, 0.72, 7.1, 8.4, 9.4], "r²SCAN+rVV10": [0.38, 0.77, 6.5, 7.9, 8.9], "optB88-vdW": [0.34, 0.66, 7.8, 9.0, 9.8], "RPBE": [0.28, 0.3, 10.1, 10.7, 11.2], "bonds_at_the_saddle": "Mo–N 3.13 Å", "log10_prefactor": 14.7}, {"step": "Mo(N(CH3)2)* → Mo(CH3NCH2)* + H*", "rev-vdW-DF2": [0.37, 0.87, 6.3, 7.6, 8.6], "r²SCAN+rVV10": [0.39, 0.9, 5.9, 7.3, 8.3], "optB88-vdW": [0.46, 0.92, 5.7, 7.2, 8.2], "RPBE": [0.49, 0.63, 8.6, 9.4, 9.9], "bonds_at_the_saddle": "C–H 1.70 Å", "log10_prefactor": 15.3}, {"step": "Mo(CH3NCH2)* → Mo* + CH3NCH2*", "rev-vdW-DF2": [0.45, 1.09, 1.5, 3.4, 4.8], "r²SCAN+rVV10": [0.52, 1.17, 0.5, 2.7, 4.2], "optB88-vdW": [0.45, 1.05, 1.8, 3.7, 5.1], "RPBE": [0.58, 1.16, 0.6, 2.8, 4.2], "bonds_at_the_saddle": "Mo–N 2.86 Å", "log10_prefactor": 13.0}, {"step": "N(CH3)2* → CH3NCH2* + H*", "times": "2", "rev-vdW-DF2": [0.37, 0.94, 4.1, 5.6, 6.6], "r²SCAN+rVV10": [0.41, 1.01, 3.3, 5.0, 6.1], "optB88-vdW": [0.44, 1.02, 3.2, 4.9, 6.1], "RPBE": [0.55, 1.06, 2.8, 4.6, 5.8], "bonds_at_the_saddle": "C–H 1.56 Å", "log10_prefactor": 13.9}, {"step": "CH3NCH2* → CH3NCH2(g)", "times": "4", "rev-vdW-DF2": [1.68, 1.68, 1.1, 4.0, 6.1], "r²SCAN+rVV10": [1.74, 1.74, 0.4, 3.5, 5.6], "optB88-vdW": [1.66, 1.66, 1.2, 4.1, 6.2], "RPBE": [0.68, 0.68, 11.7, 12.8, 13.1], "log10_prefactor": 18.8}, {"step": "2 H* → H2*", "times": "2", "rev-vdW-DF2": [-0.2, 0.04, 13.0, 13.1, 13.1], "r²SCAN+rVV10": [-0.16, 0.1, 13.0, 13.1, 13.1], "optB88-vdW": [-0.27, 0.0, 13.0, 13.1, 13.1], "RPBE": [-0.3, 0.0, 13.0, 13.1, 13.1], "bonds_at_the_saddle": "H–H 1.39 Å", "log10_prefactor": 13.4}, {"step": "H2* → H2(g)", "times": "2", "rev-vdW-DF2": [0.38, 0.38, 11.6, 12.2, 12.5], "r²SCAN+rVV10": [0.45, 0.45, 10.9, 11.5, 12.0], "optB88-vdW": [0.32, 0.32, 12.2, 12.6, 12.9], "RPBE": [0.16, 0.16, 13.0, 13.1, 13.1], "log10_prefactor": 15.5}, {"step": "Mo* → Mo(s)", "reaction_energy_eV": {"rev-vdW-DF2": -1.19, "r²SCAN+rVV10": -1.27, "optB88-vdW": -1.19, "RPBE": -1.09}}]}]}, "competing_reactions": {"fastest_steps_of_each_reactant_and_ligand": {"Mo(N(CH3)2)4*": [{"step": "Mo(N(CH3)2)4* → Mo(CH3NCH2)(N(CH3)2)3* + H*", "values": "as above"}, {"step": "Mo(N(CH3)2)4* → Mo(N(CH3)2)3* + N(CH3)2*", "note": "Its lowest proposed path had no saddle. Any further barrier is the height of a pose on that path over the lowest one.", "rev-vdW-DF2": [-3.2, 0.24, 10.7, 11.2, 11.6], "r²SCAN+rVV10": [-3.18, 0.24, 10.7, 11.3, 11.6], "optB88-vdW": [-3.08, 0.24, 10.7, 11.2, 11.6], "RPBE": [-1.55, 0.52, 7.7, 8.7, 9.5], "log10_prefactor": 13.3}, {"step": "Mo(N(CH3)2)4* → Mo(N(CH3)2)4(g)", "rev-vdW-DF2": [1.25, 1.25, 5.4, 7.5, 8.9], "r²SCAN+rVV10": [1.39, 1.39, 3.9, 6.3, 7.9], "optB88-vdW": [1.39, 1.39, 3.9, 6.2, 7.9], "RPBE": [0.08, 0.08, 13.0, 13.1, 13.1], "log10_prefactor": 18.5}], "SiCl4*": [{"step": "SiCl4* → SiCl4(g)", "rev-vdW-DF2": [0.43, 0.43, 11.7, 12.3, 12.7], "r²SCAN+rVV10": [0.47, 0.47, 11.3, 11.9, 12.4], "optB88-vdW": [0.54, 0.54, 10.6, 11.3, 11.9], "RPBE": [-0.3, 0.0, 13.0, 13.1, 13.1], "log10_prefactor": 16.1}, {"step": "SiCl4* → SiCl3* + Cl*", "note": "Its top is the highest of several saddles.", "rev-vdW-DF2": [-1.21, 0.26, 9.4, 9.9, 10.2], "r²SCAN+rVV10": [-1.04, 0.35, 8.4, 9.1, 9.5], "optB88-vdW": [-1.14, 0.33, 8.7, 9.3, 9.7], "RPBE": [-0.78, 0.62, 5.5, 6.7, 7.5], "bonds_at_the_saddle": "Si–Cl 2.14 Å", "log10_prefactor": 12.2}], "H2*": [{"step": "H2* → H2(g)", "values": "as above"}, {"step": "H2* → 2 H*", "rev-vdW-DF2": [0.2, 0.24, 10.7, 11.1, 11.3], "r²SCAN+rVV10": [0.16, 0.26, 11.1, 11.4, 11.6], "optB88-vdW": [0.27, 0.27, 9.9, 10.4, 10.7], "RPBE": [0.3, 0.3, 9.7, 10.2, 10.6], "bonds_at_the_saddle": "H–H 1.39 Å", "log10_prefactor": 13.2}], "N(CH3)2*": [{"step": "N(CH3)2* → CH3NCH2* + H*", "values": "as above"}]}, "the_precursor_alone": {"about": "One dose and purge of the precursor on the clean face at 400 °C, in rev-vdW-DF2's simulation.", "gases_given_off_less_taken_up_per_nm2": {"CH3NCH2(g)": 99, "H2(g)": 81, "Mo(N(CH3)2)4(g)": -28, "HCN(g)": 12, "N2(g)": 0.17}, "left_on_each_nm2": {"C2*": 6.5, "C*": 0.072}, "one_of_its_routes": "Mo(N(CH3)2)4(g) → Mo(s) + 4 CH3NCH2(g) + 2 H2(g)", "steps": [{"step": "Mo(N(CH3)2)4(g) → Mo(N(CH3)2)4*", "values": "as above"}, {"step": "Mo(N(CH3)2)4* → Mo(CH3NCH2)(N(CH3)2)3* + H*", "values": "as above"}, {"step": "Mo(CH3NCH2)(N(CH3)2)3* → Mo(N(CH3)2)3* + CH3NCH2*", "values": "as above"}, {"step": "Mo(N(CH3)2)3* → Mo(N(CH3)2)2* + N(CH3)2*", "values": "as above"}, {"step": "Mo(N(CH3)2)2* → Mo(N(CH3)2)* + N(CH3)2*", "values": "as above"}, {"step": "Mo(N(CH3)2)* → Mo(CH3NCH2)* + H*", "values": "as above"}, {"step": "Mo(CH3NCH2)* → Mo* + CH3NCH2*", "values": "as above"}, {"step": "N(CH3)2* → CH3NCH2* + H*", "times": "2", "values": "as above"}, {"step": "CH3NCH2* → CH3NCH2(g)", "times": "4", "values": "as above"}, {"step": "2 H* → H2*", "times": "2", "values": "as above"}, {"step": "H2* → H2(g)", "times": "2", "values": "as above"}, {"step": "Mo* → Mo(s)", "values": "as above"}]}, "by_thermodynamics": {"about": "Each reactant's most favourable overall reaction by itself or with the film, whatever its rate, among the calculated solids and this network's gases, by rev-vdW-DF2's free energy at 300 °C.", "Mo(N(CH3)2)4": {"reaction": "15/2 Mo3Si(s) + Mo(N(CH3)2)4(g) → 3/2 Mo5Si3(s) + Si3N4(s) + 8 Mo2C(s) + 12 H2(g)", "electronic energy, and free energy at 200, 300 and 400 °C with each gas at 1 bar, in eV": {"rev-vdW-DF2": [-5.75, -14.14, -15.34, -16.57], "r²SCAN+rVV10": [-4.56, -12.96, -14.15, -15.38], "optB88-vdW": [-6.26, -14.66, -15.85, -17.08], "RPBE": [-2.05, -10.44, -11.64, -12.87]}, "agreement": "The functionals agree on the sign at 300 °C, where they differ by up to 4.21 eV, or 30% of its mean size."}, "SiCl4": "none", "H2": "none"}, "decomposition_in_the_gas": {"method": "Single points in Gaussian bases in our DFT code, on PBE0-D3(BJ) structures, for the single steps that a search with the learned potential OrbMol-v2 found likeliest. Saddles have transition-state theory's rates, and bonds that break without one a ceiling, from rejoining at every collision. The rates are for 10 Pa of the vapour in 100 Pa of N2, and are forward ones alone, so less is lost where the products rejoin. Surfaces, chains and routes of several steps aren't counted, and can be far faster. Against 5 measured rates of silanes' and aluminium alkyls' eliminations at high pressure, the rates were off by a mean factor of 18.1 in ωB97M-V, 19.8 in PBE0-D3(BJ) and 86.0 in r²SCAN-D4. As free-energy barriers, in ωB97M-V, 8 differences between them of over 0.2 eV (0.68 on average) were 29% off, and 100% had the right sign. So ωB97M-V missed our pass mark (tenfold, with differences under 50% off and 85% right in sign). No transition metal's rate was checked, nor the slowing at low pressure. These rates aren't in the simulation.", "Mo(N(CH3)2)4": {"fastest_at_400_°C": "Mo(N(CH3)2)4 → Mo(N(CH3)2)3(CH3N) + CH3", "log10 of a ceiling on the calculated channels' forward rate per second at 200, 300 and 400 °C": {"ωB97M-V": [-1.0, 2.5, 5.1], "PBE0-D3(BJ)": [0.7, 4.1, 6.2], "r²SCAN-D4": [4.8, 6.6, 6.8], "ωB97M(2)": [0.7, 4.1, 6.2]}}, "SiCl4": {"fastest_at_400_°C": "SiCl4 → SiCl3 + Cl", "log10 of a ceiling on the calculated channels' forward rate per second at 200, 300 and 400 °C": {"ωB97M-V": [-33.7, -25.2, -19.3], "PBE0-D3(BJ)": [-31.8, -23.6, -18.0], "r²SCAN-D4": [-31.6, -23.5, -17.9], "ωB97M(2)": [-33.3, -24.9, -19.1], "CCSD(T)": [-32.7, -24.4, -18.6]}}, "H2": {"fastest_at_400_°C": "H2 → 2 H", "log10 of a ceiling on the calculated channels' forward rate per second at 200, 300 and 400 °C": {"ωB97M-V": [-39.8, -31.6, -25.8], "PBE0-D3(BJ)": [-38.0, -30.1, -24.5], "r²SCAN-D4": [-39.4, -31.3, -25.6], "ωB97M(2)": [-39.8, -31.6, -25.8], "CCSD(T)": [-40.2, -31.9, -26.1]}}}}, "simulated_growth": {"about": "Simulated every 25 °C. Growth is the metal's atoms a nm² in the last cycle, and counts from 0.15. It's unlimited, as in chemical vapour deposition, if it's over 30 or if a dose of the precursor by itself still deposits over a quarter as much after 200 to 1,900 s of it, on the shared steps, which lack any traps or routes that this cycle's add. That deposit may then still be changing, by tenfold or more. What one reactant deposits otherwise is named at about that share, and etching is a net loss of the metal. Such rates assume an endless supply of gas. Self-limited growth needn't be saturated, since the cycle may clear the residues that stop a reactant by itself. A window is where growth is self-limited, the metal's share of the deposit is within 9 at.% of the film's, the precursor doesn't go on depositing with its residues, and no foreign solid is named. One is named only if it's favoured at the end of every dose (in unlimited growth, of the precursor's), among the elements and the incomplete set of compounds, nearly all binary, that were calculated. The face also has to hold over one atom a nm² of each of its foreign elements, even if only in whole ligands, so a solid may be favoured within a window too. Of several, the one that gains most for each of its atoms is named, though another may be more stable. Wherever growth passed those tests as self-limited, up to five cycles were also run with the precursor's dose 100 times as long, and likewise with that of any co-reactant with Al or Zn. The precursor's part of a deposit is its metal, and that co-reactant's is all the rest. Unless that part was then under 4.5 atoms a nm², or under 7.5 times the usual growth, whole runs followed with the dose 10 and 100 times as long, and one that swings gives its mean. A rise from one length to the next is steep if each usual dose's length adds over 0.15 atoms a nm², and over a quarter of the usual growth. Growth doesn't count as self-limited where that part passes 45 atoms a nm² (80 for the precursor on a metal, with a co-reactant of Si or B, or with one of Al or Zn where the precursor alone deposits under 0.15) with or after a steep rise, even if it then levels off. Where the hundredfold dose gave under 45, but over 13.5 and over 22.5 times the usual growth, a dose 1,000 times as long was run too, which counts only if its own rise is steep. All those runs start from the clean face, which a longer dose can poison sooner, so a rise can be missed. The amounts are given up to 400 °C, and not for the further runs. All four functionals put every checked deposition from a halide, a carbonyl or RuO4 too far uphill, by about half of its enthalpy's mean size, so a lack of growth, or etching, may be false even where they agree.", "doubt": "Any metal from the precursor by itself grows at this compound face's rates, though it would soon cover the face, so such growth may be false. The precursor's carbon has no sink in the model's main runs, so any that stays shuts the face, and limits the growth by assumption. A lack of deposition by the precursor alone, or a window's upper end, is therefore no sign that it's stable. In the other limit, if its carbon can also become graphite with no barrier, which may be too easy, the precursor alone first goes on depositing at 100 °C in rev-vdW-DF2. Only bare C atoms and chains become graphite, so any other fragments can jam the face, and delay that by over 100 K. Growth counts as self-limited at 225 and 375 to 525 °C in rev-vdW-DF2; 300 and 450 to 625 °C in r²SCAN+rVV10; 150 and 275 to 450 °C in optB88-vdW, though it's unlimited at a lower temperature. Only thresholds tell the two apart, so it may still rise in step with the dose. Near or below the simulated amounts of N*, DFT's layers rebuild the face or react, so their saturation is unsure, and a real face may go on reacting.", "rev-vdW-DF2": {"°C": [100, 150, 200, 250, 300, 350, 400], "Mo in a cycle": [0.009, 0.016, 2.5, 14, 16, 24, 28], "Si in a cycle": [0.018, 0.033, 1.8, 1.9, 2.0, 2.0, 2.0], "Mo from the precursor alone, with no sink for its carbon": [0.11, 0.32, 0.59, 0.82, 0.97, 1.3, 1.7], "the same if its residues can form solids": [0.12, 0.37, 0.66, 3.1, 12, 38, 140], "Mo from the precursor alone, if its residues can form solids, and its carbon graphite, with no barrier": [0.19, 5.4, 92, 1300, 13000, 49000, 76000], "atoms a nm² in a cycle with longer doses of Mo(N(CH3)2)4": {"200 °C": {"times as long": [1, 10, 100], "Mo": [2.5, 66, 220], "Si": [1.8, 1.8, 1.8]}, "225 °C": {"times as long": [1, 10, 100], "Mo": [16, 53, 220], "Si": [1.9, 1.9, 1.9]}, "250 °C": {"times as long": [1, 10, 100], "Mo": [14, 57, 260], "Si": [1.9, 1.9, 1.9]}, "275 °C": {"times as long": [1, 10, 100], "Mo": [15, 66, 290], "Si": [1.9, 1.9, 1.9]}, "300 °C": {"times as long": [1, 10, 100], "Mo": [16, 75, 300], "Si": [2.0, 2.0, 2.0]}, "325 °C": {"times as long": [1, 10, 100], "Mo": [19, 86, 290], "Si": [2.0, 2.0, 2.0]}, "350 °C": {"times as long": [1, 10, 100], "Mo": [24, 86, 280], "Si": [2.0, 2.0, 2.0]}, "375 °C": {"times as long": [1, 10, 100], "Mo": [29, 80, 280], "Si": [2.0, 2.0, 2.0]}, "400 °C": {"times as long": [1, 10, 100], "Mo": [28, 73, 280], "Si": [2.0, 2.0, 2.0]}}, "still_changing_in_the_last_cycle": "100 to 125 and 175 to 200 °C", "earlier_cycles_that_did_grow_where_the_last_doesn't,_if_ten_or_more": {"100 °C": 28, "125 °C": 18, "150 °C": 32}, "C left in broken ligands by its first dose": [5.2, 8.7, 12, 13, 12, 12, 13], "at_150_°C_where_the_cycles_give_no_growth": {"left_on_each_nm2": {"N*": 18, "Si*": 5.9, "NH*": 0.12}, "most_limiting_step": "Mo(CH3NCH2)* → Mo* + CH3NCH2*, in the dose and purge of Mo(N(CH3)2)4. Its barrier on the bare face is 1.09 eV. Made ten times faster both ways, it raises the growth a few cycles later from 0.016 to 0.044, the most of 30 tried that pile up no residue. Over the last 20 of 200 more cycles the mean growth is 0.059 with that haste, and 0.016 without. It makes a bare adatom, which real growth may not need."}}, "r²SCAN+rVV10": {"°C": [100, 150, 200, 250, 300, 350, 400], "Mo in a cycle": [0.073, 0.0058, 0.12, 47, 28, 22, 20], "Si in a cycle": [0.13, 0.011, 0.23, 1.9, 1.9, 1.9, 2.1], "Mo from the precursor alone, with no sink for its carbon": [0.025, 0.061, 0.41, 0.51, 1.2, 0.71, 0.5], "the same if its residues can form solids": [0.026, 0.078, 0.41, 1.0, 3.9, 15, 30], "Mo from the precursor alone, if its residues can form solids, and its carbon graphite, with no barrier": [0.059, 0.014, 34, 490, 5200, 36000, 100000], "atoms a nm² in a cycle with longer doses of Mo(N(CH3)2)4": {"300 °C": {"times as long": [1, 10, 100], "Mo": [28, 88, 320], "Si": [1.9, 1.9, 1.9]}, "325 °C": {"times as long": [1, 10, 100], "Mo": [24, 86, 340], "Si": [1.9, 1.9, 1.9]}, "350 °C": {"times as long": [1, 10, 100], "Mo": [22, 84, 350], "Si": [1.9, 2.0, 2.0]}, "375 °C": {"times as long": [1, 10, 100], "Mo": [20, 86, 350], "Si": [2.0, 2.0, 2.0]}, "400 °C": {"times as long": [1, 10, 100], "Mo": [20, 96, 310], "Si": [2.1, 2.1, 2.1]}}, "still_changing_in_the_last_cycle": "100, 150 to 200 and 250 °C", "earlier_cycles_that_did_grow_where_the_last_doesn't,_if_ten_or_more": {"100 °C": 13, "125 °C": 14, "150 °C": 12, "175 °C": 19, "200 °C": 82}, "C left in broken ligands by its first dose": [4.7, 8.5, 9.0, 13, 14, 13, 12], "at_200_°C_where_the_cycles_give_no_growth": {"left_on_each_nm2": {"N*": 18, "Si*": 5.5, "NH*": 0.13}, "most_limiting_step": "Mo(CH3NCH2)* → Mo* + CH3NCH2*, in the dose and purge of Mo(N(CH3)2)4. Its barrier on the bare face is 1.17 eV. Made ten times faster both ways, it raises the growth a few cycles later from 0.11 to 0.18, the most of 31 tried that pile up no residue. Over the last 20 of 200 more cycles the mean growth is 0.15 with that haste, and 0.06 without. It makes a bare adatom, which real growth may not need."}}, "optB88-vdW": {"outcomes": {"50 to 75 °C": "no growth of Mo3Si, with solid C favoured", "100 °C": "unlimited growth, off the film's composition, with solid C favoured", "125 °C": "no growth of Mo3Si, with solid Si3N4 favoured", "150 °C": "self-limited growth, off the film's composition, with solid Si3N4 favoured; a dose converts or removes nearly all of the main solid within reach, so the amounts may depend on that assumed depth", "175 °C": "unlimited growth, with solid C favoured", "200 °C": "unlimited growth, with solid Si3N4 favoured", "225 to 250 °C": "unlimited growth, off the film's composition, with solid C favoured", "275 °C": "self-limited growth, off the film's composition", "300 to 400 °C": "self-limited growth, off the film's composition; the precursor by itself deposits more if its residues can form Mo2C", "475 °C": "growth, off the film's composition; the deposit rises steeply with a longer dose of Mo(N(CH3)2)4, to several layers; the precursor by itself deposits more if its residues can form MoC", "500 to 625 °C": "unlimited growth, off the film's composition, with solid C favoured; the precursor by itself deposits more if its residues can form MoC", "650 °C": "etching; the precursor by itself deposits more if its residues can form MoC"}, "°C": [100, 150, 200, 250, 300, 350, 400], "Mo in a cycle": [0.17, 0.81, 3.3, 47, 21, 17, 21], "Si in a cycle": [0.091, 0.44, 1.5, 2.0, 2.0, 1.9, 1.9], "Mo from the precursor alone, with no sink for its carbon": [0.085, 0.082, 1.3, 1.2, 0.95, 1.2, 1.9], "the same if its residues can form solids": [0.087, 0.1, 1.4, 2.0, 7.5, 23, 78], "Mo from the precursor alone, if its residues can form solids, and its carbon graphite, with no barrier": [0.23, 8.9, 160, 1500, 7600, 33000, 120000], "atoms a nm² in a cycle with longer doses of Mo(N(CH3)2)4": {"150 °C, where a longer dose's amounts are still changing": {"times as long": [1, 10, 100], "Mo": [0.81, 0.82, 1.4], "Si": [0.44, 0.39, 0.45]}, "300 °C": {"times as long": [1, 10, 100], "Mo": [21, 48, 160], "Si": [2.0, 2.0, 2.0]}, "325 °C": {"times as long": [1, 10, 100], "Mo": [18, 52, 160], "Si": [2.0, 2.0, 2.0]}, "350 °C": {"times as long": [1, 10, 100], "Mo": [17, 53, 170], "Si": [1.9, 1.9, 1.9]}, "375 °C": {"times as long": [1, 10, 100], "Mo": [19, 53, 190], "Si": [1.9, 1.9, 1.9]}, "400 °C": {"times as long": [1, 10, 100], "Mo": [21, 53, 230], "Si": [1.9, 1.9, 1.9]}}, "still_changing_in_the_last_cycle": "100 to 125 °C", "earlier_cycles_that_did_grow_where_the_last_doesn't,_if_ten_or_more": {"125 °C": 40}, "C left in broken ligands by its first dose": [4.8, 8.2, 10, 15, 14, 14, 14], "at_75_°C_where_the_cycles_give_no_growth": {"left_on_each_nm2": {"Cl*": 7.1, "Mo(CH3NCH2)(N(CH3)2)*": 1.6, "CH2N*": 0.8, "CH3N*": 0.42}, "most_limiting_step": "None was confirmed. Making Mo(CH3NCH2)(N(CH3)2)* → Mo(N(CH3)2)* + CH3NCH2* ten times faster both ways raises the growth a few cycles later from 0.072 to 0.13, the most of 27 tried that pile up no residue, but that gain fades. Over the last 20 of 200 more cycles the mean growth is 0.095 with that haste, and 0.064 without. No other step was followed so long."}}, "RPBE": {"outcomes": {"50 to 650 °C": "no growth of Mo3Si"}, "°C": [100, 150, 200, 250, 300, 350, 400], "Mo in a cycle": [0, 0, 0, 0, 0, 0, 0], "Si in a cycle": [0, 0, 0, 0, 0, 0, 0], "Mo from the precursor alone, with no sink for its carbon": [0, 0, 0, 0, 0, 0, 0], "Mo from the precursor alone, if its residues can form solids, and its carbon graphite, with no barrier": [0, 0, 0, 0, 0, 0, 0], "C left in broken ligands by its first dose": [0, 0, 0, 0, 0, 0, 0], "at_400_°C_where_the_cycles_give_no_growth": {"left_on_each_nm2": {}, "most_limiting_step": "Mo(N(CH3)2)4* → Mo(N(CH3)2)3* + N(CH3)2*, in the dose and purge of Mo(N(CH3)2)4. Its barrier on the bare face is 0.52 eV. Made ten times faster both ways, it raises the growth a few cycles later from 0.00075 to 0.007, the most of 13 tried that pile up no residue. Over the last 20 of 200 more cycles the mean growth is 0.0077 with that haste, and 0.00075 without."}}, "rev-vdW-DF2, if every adsorbate crowds every other": {"50 to 75 °C": "no growth of Mo3Si, with solid C favoured", "100 °C": "no growth of Mo3Si, with solid Si3N4 favoured", "125 °C": "no growth of Mo3Si, with solid Si3N4 favoured; the precursor by itself deposits more if its residues can form MoN", "150 °C": "no growth of Mo3Si, with solid Si3N4 favoured; the precursor by itself deposits more if its residues can form Mo2N", "175 to 200 °C": "unlimited growth, off the film's composition, with solid Si3N4 favoured", "225 to 250 °C": "unlimited growth, off the film's composition, with solid C favoured", "275 °C": "unlimited growth, off the film's composition, with solid C favoured; the precursor by itself deposits more if its residues can form MoC", "300 to 400 °C": "unlimited growth, off the film's composition, with solid C favoured; the precursor by itself deposits more if its residues can form Mo2C", "425 °C": "unlimited growth, off the film's composition, with solid C favoured; the precursor by itself deposits more if its residues can form MoC", "450 °C": "the equations couldn't be integrated", "475 to 650 °C": "unlimited growth, off the film's composition, with solid C favoured; the precursor by itself deposits more if its residues can form MoC"}, "rev-vdW-DF2, if a metal atom can join or leave the film with one halogen, as at a kink": {"50 to 75 °C": "no growth of Mo3Si, with solid C favoured", "100 °C": "no growth of Mo3Si, with solid Si3N4 favoured", "125 °C": "no growth of Mo3Si, with solid Si3N4 favoured; the precursor by itself deposits more if its residues can form Mo2N", "150 °C": "no growth of Mo3Si, with solid Si3N4 favoured", "175 °C": "unlimited growth, off the film's composition, with solid C favoured", "200 °C": "growth, off the film's composition, with solid Si3N4 favoured; the deposit rises steeply with a longer dose of Mo(N(CH3)2)4, to several layers", "225 °C": "self-limited growth, off the film's composition, with solid Si3N4 favoured", "250 °C": "growth, off the film's composition, with solid Si3N4 favoured; the deposit rises steeply with a longer dose of Mo(N(CH3)2)4, to several layers", "275 °C": "growth, off the film's composition, with solid MoN favoured; the deposit rises steeply with a longer dose of Mo(N(CH3)2)4, to several layers; the precursor by itself deposits more if its residues can form MoC", "300 °C": "growth, off the film's composition, with solid Si3N4 favoured; the deposit rises steeply with a longer dose of Mo(N(CH3)2)4, to several layers; the precursor by itself deposits more if its residues can form Mo2C", "325 to 350 °C": "growth, off the film's composition; the deposit rises steeply with a longer dose of Mo(N(CH3)2)4, to several layers; the precursor by itself deposits more if its residues can form Mo2C", "375 °C": "self-limited growth, off the film's composition; the precursor by itself deposits more if its residues can form Mo2C", "400 to 525 °C": "self-limited growth, off the film's composition; the precursor by itself deposits more if its residues can form MoC", "550 to 575 °C": "growth, off the film's composition; the deposit rises steeply with a longer dose of Mo(N(CH3)2)4, to several layers; the precursor by itself deposits more if its residues can form MoC", "600 °C": "unlimited growth, off the film's composition, with solid C favoured; the precursor by itself deposits more if its residues can form MoC", "625 °C": "etching; the precursor by itself deposits more if its residues can form MoC", "650 °C": "etching; a dose converts or removes nearly all of the main solid within reach, so the amounts may depend on that assumed depth; the precursor by itself deposits more if its residues can form MoC"}}, "one_simulated_cycle": {"about": "Cycle 24 of rev-vdW-DF2's simulation at 300 °C, on each nm². Only the largest amounts are given.", "doses": [{"dose": "Mo(N(CH3)2)4", "gases_given_off_less_taken_up": {"CH3NCH2(g)": 54, "H2(g)": 54, "Mo(N(CH3)2)4(g)": -16, "HCN(g)": 9.5, "N2(g)": 0.049}, "left_after_its_purge": {"C2*": 5.8, "N*": 2.1}, "change_in_solids": {"Mo(s)": 16}}, {"dose": "SiCl4", "gases_given_off_less_taken_up": {"SiCl4(g)": -2.0, "N2(g)": 0.087}, "left_after_its_purge": {"C2*": 5.8, "Cl*": 4.8, "N*": 1.9, "MoCl3*": 0.92, "MoCl2*": 0.13}, "change_in_solids": {"Mo(s)": -6.9, "Mo3Si(s)": 2.0}}, {"dose": "H2", "gases_given_off_less_taken_up": {"H2(g)": -15, "HCl(g)": 7.8, "C2H4(g)": 5.4, "HCN(g)": 0.78, "CH4(g)": 0.077, "N2(g)": 0.01}, "left_after_its_purge": {"N*": 1.1}, "change_in_solids": {"Mo(s)": 1.1}}]}, "simulated_window_up_to_400_°C": {"rev-vdW-DF2": "none", "r²SCAN+rVV10": "none", "optB88-vdW": "none", "RPBE": "none", "agreement": "No functional has one.", "rev-vdW-DF2, if every adsorbate crowds every other": "none", "rev-vdW-DF2, if a metal atom can join or leave the film with one halogen, as at a kink": "none", "self-limited growth, without the window's other conditions": {"rev-vdW-DF2": "225 and 375 to 400 °C", "r²SCAN+rVV10": "300 °C", "optB88-vdW": "150 and 275 to 400 °C", "RPBE": "none"}}}